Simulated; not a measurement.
{"formula": "CH5MnO4P", "space_group": "Pnma", "property": "effective masses", "method": {"name": "r²SCAN+rVV10 without spin–orbit coupling or phonons, as the bare bands' conductivity masses, averaged over each edge's carriers at 300 K", "program": "The DFT code and BoltzTraP2 26.3.1", "known_error": "We have no test on magnets or on bands as narrow as its holes', whose masses depend strongly on the functional, and whose real carriers often hop as small polarons."}, "notes": ["The layers lie in the bc plane.", "A carrier's mass is the harmonic mean over directions.", "The distance to the next band is the least at one k-point, among the states within 0.1 eV of the edge.", "The moments are held in their order, which a real crystal may have lost at 300 K. Another order, even of nearly the same energy, can halve or double a heavy mass.", "Coordinates of k are in the reciprocal axes of the conventional cell.", "The remaining notes are on the crystal's structure and ground state.", "Without a U, the gap in r²SCAN+rVV10 of a compound with moments on an open d shell can be several times too narrow.", "r²SCAN+rVV10 can choose the wrong magnetic order, or give one to a crystal that really has none."], "structure": {"cell": {"a": 16.972, "b": 5.778, "c": 4.82}, "sites": [["Mn", "4c", 0.2359, 0.25, 0.1777], ["H", "4c", 0.4645, 0.25, 0.0321], ["H", "8d", 0.018, 0.5969, 0.2178], ["H", "8d", 0.1472, 0.116, 0.7302], ["C", "4c", 0.4547, 0.25, 0.8084], ["P", "4c", 0.3513, 0.25, 0.7391], ["O", "4c", 0.1443, 0.25, 0.8525], ["O", "4c", 0.3381, 0.25, 0.4285], ["O", "8d", 0.186, 0.5362, 0.3839]], "relaxed_in": "r²SCAN+rVV10", "starting_structure": "a calculated one from the Materials Project"}, "values": {"electron_mass_mₑ": 0.54, "electron_masses_by_direction_mₑ": {"along b": 0.51, "along c": 0.52, "along a": 0.58}, "electron_mass_within_layers_mₑ": 0.52, "electron_density_of_states_mass_mₑ": 0.53, "effective_density_of_conduction_states_at_300_K_per_cm3": 9.7e+18, "conduction_bottom_at": "Γ", "distance_to_the_next_conduction_band_of_its_spin_eV": 0.28, "hole_mass_mₑ": 20, "hole_masses_by_direction_mₑ": {"along b": 9.9, "along a": 37, "along c": 47}, "hole_mass_within_layers_mₑ": 16, "hole_density_of_states_mass_mₑ": 14, "effective_density_of_valence_states_at_300_K_per_cm3": 1.3e+21, "valence_top_at": "zone-boundary point k = (0, 0.5, 0)", "distance_to_the_next_valence_band_of_its_spin_eV": 0.0}, "ground_state": {"method": "r²SCAN+rVV10", "program": "dft", "energy_above_hull_meV_per_atom": 40, "magnetic_order": "antiferromagnetic"}, "notes_on_the_results": {"notes": ["The remaining notes are on the crystal's structure and ground state.", "The crystal's relaxation began in space group Pna2_1 with 48 atoms in the primitive cell, and ended within 0.03 Å of the higher symmetry of space group Pnma."]}, "run_times": {"this_property": ["r²SCAN+rVV10 single point with band energies, 7 runs (48 atoms, 100 k-points, spin-polarised): from 61 s (bands at 1 k-point) to 4.7 min (bands at 320 k-points) on 16 vCPUs (AMD EPYC), summing to 17 min.", "BoltzTraP2, band interpolation and Boltzmann transport (48 atoms, 12 bands, 391 irreducible k-points): 11 s on 4 vCPUs (AMD EPYC).", "Together these used 4.7 vCPU-hours."]}}